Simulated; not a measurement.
{"formula": "RhPdZnGa", "space_group": "P4mm", "property": "plasma frequency and Fermi velocity", "method": {"name": "r²SCAN", "program": "The DFT code and BoltzTraP2 26.3.1", "known_error": "In our tests on 28 metals, its plasma frequencies missed the measured ones by 13% in the median and were mostly too high, most of all in the magnets Fe and FeSn, at 1.7 and 2.6 times the measured."}, "notes": ["BoltzTraP2 interpolated the bands from 324 irreducible k-points. The sums over the Fermi surface are at 300 K, without spin–orbit coupling. The plasma frequency is Drude's, unscreened. All electrons are taken to have one mean free path λ, which isn't calculated. Correlations that make electrons heavier are left out."], "values": {"plasma_frequency_eV": 5.55, "rms_fermi_velocity_1e5_m_per_s": 7.17, "resistivity_times_mean_free_path_1e-16_ohm_m2": 13.2, "lowest_plasma_frequency_eV": 4.86, "highest_plasma_frequency_eV": 5.87, "resistivity_times_mean_free_path_along_best_axis_1e-16_ohm_m2": 11.3, "resistivity_times_mean_free_path_along_worst_axis_1e-16_ohm_m2": 19.6}, "structure": {"cell": {"a": 3.043, "c": 5.938}, "sites": [["Rh", "1a", 0, 0, 0], ["Pd", "1a", 0, 0, 0.4902], ["Zn", "1b", 0.5, 0.5, 0.748], ["Ga", "1b", 0.5, 0.5, 0.2334]], "relaxed_in": "r²SCAN", "starting_structure": "a calculated one from the Alexandria database"}, "ground_state": {"method": "r²SCAN", "program": "dft", "energy_above_hull_meV_per_atom": 37, "magnetic_order": "none"}, "notes_on_the_results": {"notes": ["The plasma frequency is 5.87 eV in the ab plane and 4.86 along c, with a root mean square of 5.55. On their own k-mesh, these sums have 0.32 states per eV and atom at the Fermi level.", "The resistivity times λ is 11.3 × 10⁻¹⁶ Ω m² in the ab plane and 19.6 along c, with a harmonic mean of 13.2."]}, "run_times": {"this_property": ["r²SCAN single point with band energies, 3 runs (4 atoms, 810 k-points): from 12 s (bands at 135 k-points) to 25 s (bands at 320 k-points) on 4 vCPUs (AMD EPYC), summing to 49 s.", "BoltzTraP2, band interpolation and Boltzmann transport, 2 runs (4 atoms, 5 bands): 15 s (135 irreducible k-points) and 16 s (324 irreducible k-points) on 4 vCPUs (AMD EPYC).", "Together these used 5.3 vCPU-minutes."]}}